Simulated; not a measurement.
{"fragment": "SiH3SiH2", "formula": "Si2H5", "covered_by": "F*, 16 in the cell, or 10.2 a nm²", "face": "IrSi(011)", "about": "Part of a network of reactions for the thermal atomic layer deposition of IrSi on itself. The slab was cut from the crystal at rev-vdW-DF2's lattice (a = 5.556, b = 3.295, c = 6.265 Å), and is 7.4 Å thick, with its lowest 50% of atoms held and Si outermost. In rev-vdW-DF2 it had the lowest surface energy, by only 1 to 3%, of 38 endings of 9 low-index faces that aren't polar, each in its smallest cell, at chemical potentials midway between those of the film's equilibria with its two neighbouring solids. In rev-vdW-DF2's tests of this slab with Cl, CO and an adatom, a finer k-mesh than the energies' moved an energy of adsorption by up to 0.03 eV (1.6%), and more held layers by 0.07 eV (4.1%), where the percentages are of those energies' mean size.", "method": "Plane-wave PAW DFT in our DFT code. rev-vdW-DF2 made the structures and vibrations, from starts that learned potentials proposed, and r²SCAN+rVV10, optB88-vdW and RPBE are single points on those structures. optB88-vdW is close kin to rev-vdW-DF2, so their agreement shows little. RPBE has no dispersion, so it binds large fragments too weakly, to the slab and to each other. A star marks what is adsorbed. Energies are electronic, with no zero-point energy unless they say so. PET-MAD ran with D3 dispersion. The slab is Ir48Si48, with its lowest 48 atoms held, in a cell of 1.57 nm² by 25 Å, with a dipole correction. Its k-mesh is 2×2 shifted for structures and 2×2 shifted for energies, which are extrapolated from a Gaussian smearing of 0.2 eV. Each energy had a search for lower electronic states. rev-vdW-DF2's also tested for a magnet, and the other methods have spin only where it found one. In a bond or a structure the slab's atoms are marked (s) and the layer's (l), and z is from the slab's highest atom under the layer alone. Atoms count as bonded within 1.22 times the sum of their covalent radii plus 0.1 Å, and hollows of different stacking aren't told apart. Wavenumbers are with the slab held still, so by the reduced mass the stretch of a bond to one of its atoms is too low, by up to about half where that atom is much the lighter. The layer is held still too, so the stretch of a heavy atom's bond to one of its light atoms can be several times too low. The layer's copies are spectators, and whatever the equation names is added to them. Every structure has that same count, which stay whole on the slab but are arranged anew, and its energy is taken against the layer alone, as its own search arranged it, which needn't be the lowest way. What is added can squeeze the spectators into the rest of a small cell, which can cost more than on a wide face at this coverage. Only a metal atom that is added, bare or in a complex, may bond to spectators, and not if one of its ligands is their like. Any other bond to one counts as another species, and so as another step. Whether such a layer would form, or last at a process's temperature, isn't tested here.", "the_layer_alone_in_rev-vdW-DF2": {"copies_by_their_bonds": {"F to 1 Si": 14, "F to 1 Ir and 1 Si": 2}, "it_rebuilds_the_face": "It moves atoms of the slab by up to about 1.5 Å."}, "known_errors": ["Against 9 binding energies of H, O and small molecules on Ru, Rh and Ir, derived from measurements, the mean absolute error was 0.33 eV (29% of the mean size) in rev-vdW-DF2, 0.49 (43%) in r²SCAN+rVV10, 0.33 (29%) in optB88-vdW and 0.29 (25%) in RPBE. In rev-vdW-DF2, all of them were too strong. RPBE's error is mostly that of NH₃ and two alkanes, which it binds too weakly or not at all. In rev-vdW-DF2, 7 differences between them of over 0.2 eV (0.61 on average) were 25% off, and 100% had the right sign. So rev-vdW-DF2 missed our pass mark (0.2 eV and 25%, with differences under 50% off and 85% right in sign). Trends between faces are barely tested. No measured case had a halogen, a precursor or a large ligand, or was on Mo or a compound.", "That check is of clean faces. Among spectators only two values were checked, water's binding among O on Ru and CO's barrier to burning among O on Rh (with 0.44 of a layer, against the measured 0.5), and the mean absolute error was 0.18 eV (20% of the mean size) in rev-vdW-DF2, 0.33 (37%) in r²SCAN+rVV10, 0.18 (21%) in optB88-vdW and 0.27 (30%) in RPBE. These are too few for a pass.", "A lower arrangement may exist. A fragment that is no step's reactant has seldom had such a start.", "Of 161 random states and tops on covered faces, a search twice as long from another seed found one lower by over 0.1 eV for 29 (18%), by 1.12 eV at most, and only a higher one for 25. It found one for 1 of the 2 that had none.", "In 14 random cases with no spin in the narrower cells, VASP's r²SCAN+rVV10 gave the saddles' heights over their two ends within 0.008 eV of this program's on average (1.0% of their mean size), and 0.04 eV at worst."], "search": "The learned potential PET-MAD relaxed 120 starts, and then 128 changes to the lowest. Some were set aside, as one of the slab's atoms left its site (27 starts); it broke up (21 starts); a spectator rose out of contact with the slab (16 starts); it bonded to a spectator (8 starts). Another learned potential relaxed the lowest again. DFT relaxed 3 of the proposed structures.", "reaction": "2 SiH4(g) → SiH3SiH2* + 1.5 H2(g)", "its_energy_eV": {"covered": {"r²SCAN+rVV10": -2.34, "optB88-vdW": -1.8, "RPBE": -0.86, "signs": "agree"}}, "in_rev-vdW-DF2": {"bonded": "Si to 2 Ir; H to 1 Ir", "bonded_on_the_clean_face": "Si to 2 Ir; Si to 1 Ir and 1 Si; H to 1 Si", "bonds_to_the_slab_Å": {"Si1–Ir(s)": [2.33, 2.63], "H3–Ir(s)": [1.65]}, "own_bonds_Å": {"Si1–H2": 1.5, "Si1–H3": 1.85, "Si1–Si4": 2.37, "Si4–H5": 1.49, "Si4–H6": 1.49, "Si4–H7": 1.49}, "bader_charge_e": 0.79, "bader_charges_e": {"Si1": 1.23, "H2": -0.6, "H3": -0.22, "Si4": 2.23, "H5": -0.62, "H6": -0.61, "H7": -0.61}, "work_function_eV": {"the_layer_alone": 6.96, "with_it": 6.49}, "wavenumbers_cm-1": "54 91 135 182 229 268 446 465 491 570 650 723 797 813 899 912 1883 2059 2164 2185 2205", "to_the_nearest_spectators_Å": ["H3–F(l) 2.32", "H6–F(l) 2.86", "Si4–F(l) 2.98"], "structure_Å": "Si1 0.00 0.00 0.23; H2 0.97 1.12 0.53; H3 1.28 -1.32 0.03; Si4 -0.49 -1.14 2.25; H5 0.84 -1.32 2.90; H6 -1.14 -2.44 1.95; H7 -1.35 -0.23 3.06; Ir(s) -1.06 0.21 -1.84; Ir(s) 1.13 -1.51 -1.60; F(l) 1.41 -3.52 0.76; F(l) -3.31 -3.77 0.66; F(l) -3.10 -0.77 0.86"}, "doubts": ["Some of these results are doubtful; see the notes after them."], "notes_on_the_results": {"doubts": ["In rev-vdW-DF2 2 of 3 starts of SiH3SiH2* didn't stay as they were. The lowest of those moved an atom of the surface by 2.1 Å, 0.41 eV below the given state, which may be short-lived."]}, "run_times": ["a search for a fragment's layers with the learned potential PET-MAD (120 atoms): 2,787 s on 16 vCPUs (AMD EPYC).", "anneals by molecular dynamics, and relaxations with a learned potential, and not DFT (112 atoms): 114 s on one shared H100.", "relaxations with a learned potential, and not DFT, 2 runs (112 to 119 atoms): 2 s each on one shared H100.", "rev-vdW-DF2 relaxation of a slab in our DFT code, 8 runs (112 to 119 atoms): 133 to 467 s each on 16 vCPUs (AMD EPYC, Intel Xeon).", "rev-vdW-DF2 single point on a slab in our DFT code, with a search for lower electronic states, 6 runs (112 to 119 atoms): 40 to 375 s each on 16 vCPUs (AMD EPYC, Intel Xeon).", "a search for a fragment's poses with the learned potential PET-MAD (103 atoms): 448 s on 16 vCPUs (Intel Xeon).", "a search for a fragment's poses among spectators with the learned potential PET-MAD (119 atoms): 2,292 s on 16 vCPUs (Intel Xeon).", "r²SCAN+rVV10 single point on a slab in our DFT code, with a search for lower electronic states, 3 runs (112 to 119 atoms): 140 to 568 s each on 16 vCPUs (AMD EPYC, Intel Xeon).", "optB88-vdW single point on a slab in our DFT code, with a search for lower electronic states, 3 runs (112 to 119 atoms): 44 to 107 s each on 16 vCPUs (AMD EPYC, Intel Xeon).", "RPBE single point on a slab in our DFT code, with a search for lower electronic states, 3 runs (112 to 119 atoms): 27 to 38 s each on 16 vCPUs (AMD EPYC).", "rev-vdW-DF2 force constants of an adsorbate by finite differences in our DFT code, 2 runs (119 atoms): 399 to 453 s each on 16 vCPUs (AMD EPYC)."]}